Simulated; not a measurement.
{"formula": "Rh3Ge", "space_group": "I4/mcm", "property": "optical response and colour of a metal", "method": {"name": "r²SCAN", "program": "dft", "known_error": "In our tests on 21 metals, its reflectance near 633 nm missed the measured one by 4 percentage points in the median, but by 19 to 28 in copper, TiN and AuAl₂, and in an earlier test by 38 in VN."}, "notes": ["The spectrum is that of independent particles, without local fields or spin–orbit coupling. The free electrons' damping isn't calculated, but taken as 0.1 eV. The transitions between bands are smeared by 0.1 eV, and their lifetimes, which would smooth peaks and dips, are left out.", "A reflectance is a flat surface's at normal incidence, and the colour is that of its mirror reflection in daylight. They and ε are means over polarisations. The film is free-standing and has that mean ε, and the sunlight is AM1.5G. The sphere is far smaller than the wavelength, and a value for a range is a mean over photon energy.", "The lowest plasmon is taken as the first energy at which ε₁ rises through zero with an ε₂ under 2, or under 5 if that zero is sharp. The strongest peak of energy loss can lie far higher. Over 8 eV ε₁ often grazes zero, so the plasmon can be many eV wide, and another zero could have counted. Its energy hasn't been tested against measurement."], "values": {"unscreened_plasma_energy_of_free_electrons_eV": 2.93, "polarisation_of_plasmon_and_onset": "none, as they are those of the mean ε", "lowest_plasmon_eV": 17.17, "interband_onset_eV": null, "reflectance_percent": {"450 nm": 61, "550 nm": 63, "633 nm": 65, "650 nm": 64}, "permittivity_at_633_nm": {"ε1": -4.9, "ε2": 36}, "interband_ε2": {"0.5 eV": 94, "0.75 eV": 66, "1 eV": 64, "1.25 eV": 50, "1.5 eV": 42, "2 eV": 35, "3 eV": 18, "5 eV": 8.0}, "plasmonic_quality_−ε1/ε2_at_633_nm": 0.13, "colour_CIELAB": {"L*": 84, "a*": 0, "b*": 2, "C*": 2}, "sunlight_absorbed_by_an_opaque_piece_percent": 35, "daylight_through_a_10_nm_film_percent": 13, "width_of_hyperbolic_range_eV": 0.0, "absorption_of_a_small_sphere_in_water_um2_per_um3": {"400 to 700 nm": 11, "700 to 1350 nm": 3.2}, "mean_interband_ε2_from_800_to_2500_nm": 60}, "structure": {"cell": {"a": 5.212, "c": 8.187}, "sites": [["Rh", "4a", 0, 0, 0.25], ["Rh", "8h", 0.1872, 0.6872, 0], ["Ge", "4b", 0, 0.5, 0.25]], "relaxed_in": "r²SCAN", "starting_structure": "a calculated one from the Open Quantum Materials Database"}, "ground_state": {"method": "r²SCAN", "program": "dft", "energy_above_hull_meV_per_atom": 41, "magnetic_order": "none"}, "notes_on_the_results": {"notes": ["The mean ε₁ first rises through zero at 0.50 eV, but with an ε₂ of 101 that is too damped to count as a plasmon. The lowest zero that is sharp, or has little loss, is the plasmon at 17.17 eV.", "The mean ε₂ of the transitions between bands is already over 1 at 0.3 eV, the lowest energy that is looked at, so no onset is given. A clear window, in which it stays under 1 just above the plasmon, is looked for only where the plasmon lies under 5 eV.", "At 633 nm, by axis, ε is −7.6 + 39i across c and 0.53 + 31i along c. Depending on the polarisation, it reflects 67% across c and 60% along c, a contrast of 7 points.", "The absorption of a small sphere of it in water has no strong, clear peak between 0.5 and 5 eV, but rises to 67 μm² per μm³ by 5 eV. The sphere's plasmon needs ε₁ near −3.5 and a small ε₂.", "From 0.88 eV to 1.44 eV, ε₁ is negative for one polarisation and positive for another, and that is the widest of several such stretches. But to count as hyperbolic it has to be larger in size than ε₂ in both, and no such range is 0.05 eV wide. Within that stretch it comes nearest at 1.02 eV, where ε is 12 + 64i across c and −12 + 64i along c."]}, "run_times": {"this_property": ["r²SCAN single point with independent-particle optics (8 atoms, 600 k-points, 132 bands, k·p interpolation between the k-points): 75 s on 4 vCPUs (AMD EPYC)."]}}